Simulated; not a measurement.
{"formula": "Mg2ZnTe3", "space_group": "Cc", "property": "refractive index and optical absorption", "method": {"name": "r²SCAN+rVV10 by independent particles, moved to HSE06's gap, without excitons, local fields, phonons or spin–orbit coupling", "program": "dft", "known_error": "In our tests on 54 crystals with direct gaps over 1.2 eV, it missed the refractive index measured below the gap by 3% on average, while Abbe numbers were about a quarter too high, and absorption near the edge was often only half the measured."}, "notes": ["The onsets share the error of HSE06's gap. In our tests on 150 semiconductors to which it gave 1 to 4 eV, HSE06 missed the measured gap by 0.3 eV on average, and was up to about 1 eV too narrow in ionic ones.", "The remaining notes are on the crystal's structure and ground state.", "The gap in r²SCAN+rVV10 is typically 20 to 30% too narrow, by our tests.", "With spin–orbit coupling a gap in r²SCAN+rVV10 is usually too narrow, so it needn't be nearer the real one than the gap without."], "caution": "Some of these results are doubtful; see the notes after them.", "values": {"refractive_index_at_long_wavelengths": 2.42, "electronic_permittivity": 5.84, "refractive_index_at_589_nm": 2.59, "birefringence_at_long_wavelengths": 0.005, "birefringence_at_589_nm": 0.01, "abbe_number": 10, "onset_of_direct_absorption_at_1_per_μm_eV": 2.97, "onset_above_band_gap_eV": 0.04, "onset_of_direct_absorption_at_10_per_μm_eV": 3.68, "direct_absorption_at_589_nm_per_μm": 0, "efficiency_of_an_ideal_solar_cell_0.5_μm_thick_by_direct_absorption_percent": 4.8}, "structure": {"cell": {"a": 7.737, "b": 13.444, "c": 7.714, "beta": 109.17}, "sites": [["Mg", "4a", 0, 0.0841, 0], ["Mg", "4a", 0.0006, 0.253, 0.5006], ["Zn", "4a", 0.0012, 0.4199, 0.0014], ["Te", "4a", 0.3633, 0.4159, 0.1189], ["Te", "4a", 0.3799, 0.2421, 0.6199], ["Te", "4a", 0.3824, 0.077, 0.1364]], "relaxed_in": "r²SCAN+rVV10", "starting_structure": "a calculated one from the Alexandria database"}, "ground_state": {"method": "r²SCAN+rVV10", "program": "dft", "energy_above_hull_meV_per_atom": 14, "magnetic_order": "none"}, "notes_on_the_results": {"notes": ["Every transition is moved up by 0.33 eV, which makes the least direct gap 2.93 eV, as in HSE06. That is also its band gap.", "The transition across r²SCAN+rVV10's least direct gap, at Γ, is allowed: its Kane energy 2|p|²/m is 13.00 eV, as a mean over polarisations. That is summed over the 3 transitions within about 0.03 eV of the lowest.", "The polarisations' onsets lie close together: their spread, from where one reaches 1 per μm to where all do, is 0.02 eV.", "Up to 10 eV, the mean ε₂, smoothed, has a peak of 15 at 5.5 eV.", "Sunlight (AM1.5G) offers 2.3 mA/cm² above the band gap of 2.93 eV, of which a film 500 nm thick on a mirror, with no reflection at its front, absorbs 2.0. With only the radiative loss of a perfect absorber with that gap, a film's efficiency would be 4.8%.", "Spin–orbit coupling, which is left out, narrows the least direct gap by 0.29 eV, and may move the onsets by as much. The Abbe number would be lower, with the edge so near to blue light."]}, "run_times": {"this_property": ["HSE06 single point with band energies (12 atoms, 3×3×3 k-mesh, bands at 3 k-points): 56 s on 16 vCPUs (Intel Xeon).", "r²SCAN+rVV10 single point with independent-particle optics, 2 runs (12 atoms, 60 k-points): 60 s (1 k-point for the optics, 28 empty bands) and 21 min (66 empty bands) on 4 vCPUs (Intel Xeon 6975P-C).", "Together these used 1.7 vCPU-hours."]}}